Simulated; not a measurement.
{"film": "amorphous Ga₂O₃", "defect": "an oxygen vacancy", "method": "Plane-wave PAW DFT in VASP 6.6.1, with the potentials In_d, Ga_d_GW, Zn, O and H, at 450 eV, in a periodic amorphous cell of about 72 metal atoms, made self-consistent at the one k-point (¼, ¼, ¼). Each run begins with a rough one in PBEsol, which in a charged cell gives a BRMIX warning, as it starts from neutral atoms. Every run is a single point at a structure that r²SCAN relaxed in our DFT code, in a cell that a learned potential had quenched. A defect's structure is a minimum from a search about one site. It needn't be the lowest there, nor its charge the stable one. The cell has one defect for about 100 O, and a uniform background cancels any charge. Its O are matched to the perfect film's by the least movement, which also names any vacant site, and a distance from the defect is from the nearest of that site and its H. r²SCAN and LAK are meta-GGAs, and HSE06 is a screened hybrid. A quadrupole coupling, as NMR sees it, is C_Q = eQV_zz/h, where V_zz is the largest principal value in size of the electric field gradient at the nucleus, with the atoms at rest and no spin. η is that tensor's asymmetry, from 0 to 1, and near 1 the sign of C_Q means little. Q is 2.85783 for ²H, −25.58 for ¹⁷O, 772 for ¹¹⁵In, 107 for ⁷¹Ga and 122 for ⁶⁷Zn, in mb (Pyykkö, Mol. Phys. 116, 1328, 2018), the last good to 8%. The cores are frozen, so their polarisation is left out. The atoms described are any H, any hydroxyl's O, the nearest metal to any H on metal and, where electrons are trapped, the nearby metal or pair of metals whose spheres gain most s electrons in r²SCAN. Beside an H, those must also match the metals that hold the electrons in our DFT code. If that leaves no O or no metal, the most changed one is added, which is that within 4 Å whose 1s level the defect moves most, up or down. In, Ga and Zn count as bonded to O within 2.65, 2.35 and 2.5 Å, and to H within 2.45, 2.2 and 2.25, and H to O within 1.3.", "film's_making": "The film is modelled by 8 cubic, periodic and stoichiometric cells of 180 atoms, with no surface and no hydrogen of their own. A learned potential cooled each from a melt, at 10 K/ps from 1,900 to 700 K, at no pressure. r²SCAN relaxed the cells to zero pressure, though a cube keeps a shear stress of about 1 GPa, and aged them: it put a vacancy (neutral, and +2) or a proton at each O, or a hydride beside each metal atom, relaxed, undid that and relaxed again, and kept any form that was over 0.04 eV lower with no O–O or metal–metal bond. A wider search can still find lower ones. A sputtered or ALD film isn't made so, and its structure may differ.", "known_errors": "Against PySCF's r²SCAN with all electrons in 11 small molecules, the gradients at In, Ga and Zn were on average 10 to 12% too small with the usual potentials, and 2 to 4% with semicore ones, which free the next s and p shells. With either they were about 4% too small at O, and 3% too large at H. In four cells of amorphous InGaZnO₄, semicore potentials raised In's by 10%, Ga's by 9% and Zn's by 4%. No value here is corrected for that. In five defects' cells with the usual potentials, a cutoff of 600 eV or four k-points moved an element's in r²SCAN by under 1% on average. No larger cell was tried, and no second code has repeated a film.", "lab_check": "Against seven measured couplings of Zn, Ga and O in crystalline oxides and hydroxides, r²SCAN's median miss was 20%, which misses our bar of 15%, LAK's 20% and HSE06's 18%. r²SCAN's were 20 to 26% too small at three Ga, 43% at the one Zn, and up to 17% too large at three O. With semicore potentials, which we tried afterwards, its median miss was 18%. We found none at In or H, or in a film.", "series": "Quadrupole couplings: oxygen vacancies in amorphous Ga₂O₃", "cell": {"name": "cell 4, site 104", "atoms_with_no_defect": "Ga72 O108", "side_Å": 12.82, "film's_density_g/cm³": 5.26}, "charge": "+2", "metals_about_the_vacant_site_in_the_perfect_film": "Ga3", "atoms_within_4_Å_of_the_defect_or_described_below,_by_their_numbers_in_this_cell,_xyz_in_Å": "the vacant site: 0.00 0.00 0.00; Ga 11: 0.57 -0.44 -1.68; O 101: -0.37 1.12 -1.42; O 175: 0.39 -2.05 -0.42; Ga 68: -0.35 -1.63 1.42; Ga 36: -0.06 2.37 -0.07; Ga 45: 2.24 0.21 0.93; O 139: 1.13 -0.63 2.10; O 131: 2.32 -0.56 -0.75; O 157: 1.65 1.93 0.58; O 167: -1.99 -1.74 0.30; O 112: -1.86 2.14 0.63; O 114: -0.66 -1.59 -2.63; Ga 37: -1.37 -2.62 -1.24; Ga 15: 2.18 -2.48 -0.90; O 103: -1.26 -1.17 3.08; O 81: 1.47 -0.24 -3.27; Ga 50: -1.06 2.16 -3.00; O 161: -0.25 -3.40 1.98", "about_this_form": ["A wider search in r²SCAN has since found a lower form at this site and charge.", "The perfect film here is a lower form of the cell, to which the search for this defect led.", "The film doesn't go back once this defect is undone, so its changes include a lasting rearrangement."], "nuclei": [{"nucleus": "¹⁷O of atom 114", "is": "the most changed O within 4 Å", "neighbours_(and_how_many_O_each_metal_has)": "Ga at 1.82 Å (4 O), Ga at 1.87 Å (5 O), Ga at 1.94 Å (5 O)", "from_the_defect_Å": 3.14, "in_the_perfect_film": "Ga at 1.82 Å (5 O), Ga at 1.91 Å (5 O), Ga at 2.20 Å (6 O)", "moved_from_there_Å": 0.51, "in_the_perfect_film_in_r²SCAN": {"C_Q_MHz": 5.64, "η": 0.43}, "C_Q_MHz": {"r²SCAN": -3.55, "LAK": -3.38, "HSE06": -3.69}, "η": {"r²SCAN": 0.91, "LAK": 0.83, "HSE06": 0.95}}, {"nucleus": "⁷¹Ga of atom 15", "is": "the most changed metal within 4 Å", "neighbours": "O at 1.79, 1.85, 1.90 and 1.93 Å; nearest metal Ga at 2.71 Å", "from_the_defect_Å": 3.42, "in_the_perfect_film": "O at 1.80, 1.85, 1.87 and 1.87 Å; nearest metal Ga at 2.88 Å", "moved_from_there_Å": 1.0, "in_the_perfect_film_in_r²SCAN": {"C_Q_MHz": -11.0, "η": 0.71}, "C_Q_MHz": {"r²SCAN": 24.4, "LAK": 24.7, "HSE06": 25.3}, "η": {"r²SCAN": 0.64, "LAK": 0.64, "HSE06": 0.65}}], "other_atoms_within_4_Å": {"columns": "the atom (and its neighbours), its distance from the defect in Å, C_Q in MHz in the perfect film in r²SCAN, the same here in r²SCAN, LAK and HSE06, and η here in r²SCAN", "rows": ["Ga 11 (5 O, was 4 O) 1.83 15.7 -6.1 -6.2 -6.4 0.61", "O 101 (Ga3) 1.85 5.88 6.34 5.98 6.51 0.35", "O 175 (Ga4, was Ga3) 2.13 3.81 -3.61 -3.53 -3.64 0.58", "Ga 68 (5 O) 2.19 18.3 10.4 10.4 10.8 0.93", "Ga 36 (5 O) 2.37 18.9 23.4 23.5 24.0 0.24", "Ga 45 (4 O, was 5 O) 2.44 14.4 14.1 14.2 14.5 0.21", "O 139 (Ga3) 2.47 4.86 5.51 5.12 5.74 0.51", "O 131 (Ga3) 2.50 6.07 4.56 4.36 4.64 0.17", "O 157 (Ga3) 2.60 5.71 5.89 5.58 6.07 0.52", "O 167 (Ga3) 2.66 6.57 5.85 5.48 6.04 0.06", "O 112 (Ga3) 2.91 5.65 5.49 5.18 5.62 0.14", "Ga 37 (5 O) 3.21 12.9 17.2 17.2 17.7 0.44", "O 103 (Ga3) 3.52 5.87 5.75 5.51 5.83 0.80", "O 81 (Ga3) 3.59 6.14 6.11 5.78 6.27 0.43", "Ga 50 (5 O) 3.84 -11.4 5.8 5.8 5.9 0.70", "O 161 (Ga3) 3.94 5.65 -4.91 -4.72 -5.01 0.93"]}, "run_times": ["r²SCAN ground state, with core levels and field gradients, in VASP, 2 runs (179 to 180 atoms): 556 to 563 s each on 16 vCPUs (AMD EPYC).", "LAK ground state, with core levels and field gradients, in VASP (179 atoms): 550 s on 16 vCPUs (AMD EPYC).", "HSE06 ground state, with core levels and field gradients, in VASP (179 atoms): 2,760 s on 16 vCPUs (Intel Xeon)."]}